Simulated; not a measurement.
{"formula": "Cs3NpCl6", "space_group": "C2/m", "property": "band gap", "method": {"name": "HSE06, without phonons or spin–orbit coupling", "program": "dft", "known_error": "We have no test on such magnets, and in our tests on four magnetic dioxides of actinides HSE06 missed the measured gap by 0.3 eV on average."}, "notes": ["Spin–orbit coupling, which is left out, splits a partly filled f shell, and may change this gap markedly.", "The remaining notes are on the crystal's structure and ground state.", "A partly filled 5f shell has several states in r²SCAN, and a calculation can end in one that is up to 0.1 eV per atom above the lowest, with another gap and another ranking of the magnetic orders.", "The ground state's moments on neptunium are the spins alone, without the orbital moments that spin–orbit coupling brings. The real moments on neptunium, and their order, may be quite different, or they may vanish.", "r²SCAN puts the filled 5f levels of neptunium too high and the empty ones too low, so the real gap may be much wider than r²SCAN's, as it was by 1.5 to 2 eV in our tests of three dioxides.", "r²SCAN+rVV10 can choose the wrong magnetic order, or give one to a crystal that really has none."], "caution": "The crystal's structure or ground state is in some doubt; see the notes after the results.", "structure": {"cell": {"a": 13.507, "b": 7.786, "c": 8.506, "beta": 120.55}, "sites": [["Cs", "2a", 0, 0, 0], ["Cs", "4i", 0.2354, 0, 0.732], ["Np", "2d", 0, 0.5, 0.5], ["Cl", "4i", 0.289, 0, 0.1814], ["Cl", "8j", 0.0767, 0.2567, 0.3561]], "relaxed_in": "r²SCAN+rVV10", "starting_structure": "a calculated one from the Alexandria database"}, "values": {"band_gap_eV": 3.7, "gap_type": "direct", "valence_top_at": "Γ", "conduction_bottom_at": "Γ", "least_direct_gap_eV": 3.7, "band_gap_with_spin_orbit_eV": null}, "ground_state": {"method": "r²SCAN+rVV10", "program": "dft", "energy_above_hull_meV_per_atom": 47, "band_gap_eV": 1.89, "band_gap_with_spin_orbit_eV": 1.83, "magnetic_order": "ferromagnetic", "kind_of_order_is_decided_in_this_method": false}, "notes_on_the_results": {"notes": ["Both edges belong to the majority spin.", "HSE06 with spin–orbit coupling isn't set up here for magnets. The change that the coupling makes in r²SCAN+rVV10 would leave a gap of 3.64 eV, but what it does to this partly filled shell there needn't hold in HSE06.", "The remaining notes are on the crystal's structure and ground state.", "Another structure of this formula, one built by analogy with a form of Cs₃PrCl₆, in space group C2/c, lies 39 meV per atom below the crystal.", "The magnetic order is undecided, since the lowest states are too close to rank with confidence. The spins lie 7.8 Å or more apart and hardly couple, so they would be paramagnetic at all but the lowest temperatures."]}, "run_times": {"this_property": ["HSE06 single point with band energies, 2 runs (10 atoms, 3×3×3 k-mesh, bands at 6 k-points, spin-polarised): 6.0 to 8.2 min each on 16 vCPUs (Intel Xeon).", "PBEsol+U single point, 3 runs (10 atoms, 8 k-points, spin-polarised): 17 s to 1.7 min each on 4 vCPUs (Intel Xeon), summing to 2.6 min.", "PBEsol+U search for the lowest filling of the orbitals (10 atoms, 8 k-points, spin-polarised, light settings): 2.9 min on 4 vCPUs (Intel Xeon).", "Together these used 4.1 vCPU-hours."]}}